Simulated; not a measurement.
{"formula": "Li4Au2InAl", "space_group": "P-4m2", "property": "Mössbauer parameters", "of": {"nucleus": "197Au"}, "method": {"name": "r²SCAN", "program": "dft", "known_error": "Those of linear gold(I) were 11 to 38% too small, and those of square-planar gold(III) up to 1.9 mm/s off, most of all where the measured one is near zero."}, "notes": ["Spin–orbit coupling is left out, which can move the gradients at and beside Au and In. In our tests it moved some heavy elements' by next to nothing, and Bi's in Bi₂Se₃ by over half.", "The line was fitted to shifts from −1.47 to +2.45 mm/s, so one outside that range may be further off."], "structure": {"cell": {"a": 4.423, "c": 6.479}, "sites": [["Li", "1a", 0, 0, 0], ["Li", "1c", 0.5, 0.5, 0.5], ["Li", "2g", 0, 0.5, 0.264], ["Au", "2g", 0, 0.5, 0.7242], ["In", "1b", 0.5, 0.5, 0], ["Al", "1d", 0, 0, 0.5]], "relaxed_in": "r²SCAN", "starting_structure": "a calculated one from the Open Quantum Materials Database"}, "values": {"sites": {"Au": {"isomer_shift_mm_per_s": null, "quadrupole_splitting_mm_per_s": 0.42, "Vzz_1e21_V_per_m2": 3.64, "asymmetry": 0.78, "Vzz_axis": "at right angles to c"}}}, "ground_state": {"method": "r²SCAN", "program": "dft", "energy_above_hull_meV_per_atom": 0, "magnetic_order": "none"}, "notes_on_the_results": {"notes": ["The parameters are for atoms at rest. Velocities are for the γ ray of 77.3 keV. The splitting has the sign of eQVzz, for the ground level's tabulated quadrupole moment Q of +547 mb (Stone, IAEA, INDC(NDS)-0833, 2021).", "At Au the isomer shift comes out as +4.44 mm/s.", "By Löwdin's projections in the DFT code, Au's d orbitals hold 9.69 electrons, and dxy + dx²−y² − (dxz + dyz)/2 − dz² is −0.02, with z along the axis of Vzz. These counts move charge from anions to cations, so they compare only between sites with like neighbours, and to about 0.03 electron. A positive imbalance makes Vzz more positive, but uneven p orbitals, which aren't counted, often outweigh it.", "The isomer shift is against a source in Pt, from the density at the nucleus by a straight line that is fitted to the measured shifts of 12 sites. It misses those by nearly a fifth of their range, so the shift isn't given as a value."]}, "run_times": {"this_property": ["r²SCAN single point with electric field gradients (8 atoms, 3,042 k-points): 60 s on 4 vCPUs (Intel Xeon).", "r²SCAN single point with electric field gradients on a coarser k-mesh as a check (8 atoms, 1,400 k-points): 44 s on 4 vCPUs (Intel Xeon).", "r²SCAN single point (8 atoms, 720 k-points): 31 s on 4 vCPUs (Intel Xeon).", "Together these used 9.0 vCPU-minutes."]}}